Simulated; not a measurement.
{"formula": "MnCr2SbO8", "space_group": "Cmmm", "property": "magnetic ground state among collinear orders", "method": {"name": "r²SCAN+U (U = 1.7 eV on Mn and 1 eV on Cr)", "program": "dft", "known_error": "On oxides and halides with a U in our tests, it told rightly whether a magnet has a net moment or is an antiferromagnet in 158 of 184, missed measured ordered moments by 0.3 μB on average, and gave an order to 10 of 11 that really have none. Its competing phases and elements may have used any of our builds. Put on one zero, their energies agreed within 0.13 meV per atom in nine of ten, but about one magnetic run in fifty ended in another state."}, "notes": ["The moments are spins alone, and a site's is that within a sphere whose radius is about 0.4 of its atom's shortest bond.", "A label such as O1 counts that element's sites, in the structure's order.", "The values with spin–orbit coupling rest on a further run, with no atom moved and the spins started along c. All the others leave it out.", "The polarisation is averaged over about 0.1 eV."], "caution": "Some of these results are doubtful; see the notes after them.", "structure": {"cell": {"a": 6.327, "b": 6.399, "c": 5.967}, "sites": [["Mn", "2a", 0, 0, 0], ["Cr", "4l", 0, 0.5, 0.2414], ["Sb", "2d", 0, 0, 0.5], ["O", "4g", 0.3016, 0, 0], ["O", "4h", 0.3088, 0, 0.5], ["O", "8n", 0, 0.1946, 0.2406]], "relaxed_in": "r²SCAN+U (U = 1.7 eV on Mn and 1 eV on Cr)", "starting_structure": "a calculated one from the Alexandria database"}, "values": {"magnetic_order": "ferrimagnetic", "kind_of_order_is_decided_in_this_method": false, "net_moment_μB_per_formula_unit": 2.0, "magnetisation_T": 0.19, "site_moments_μB": {"Mn": -2.47, "Cr": 2.14, "O1": -0.13}, "spin_polarisation_at_fermi_level_percent": 100, "whole_band_gap_of_the_insulating_spin_eV": 1.89, "with_spin_orbit": {"sizes_of_spin_moments_μB": {"Mn": 2.47, "Cr": 2.14}, "net_spin_moment_μB_per_formula_unit": 2.0}, "without_it_on_the_same_k_points": {"sizes_of_spin_moments_μB": {"Mn": 2.47, "Cr": 2.14}, "net_spin_moment_μB_per_formula_unit": 2.0}, "list_of_orders": [{"order": "the ground state's order (spins opposed in none of the Cr–Cr pairs at 2.90 Å, none at 3.08 Å, all of the Cr–Mn pairs at 3.48 Å and all at 3.52 Å)", "energy_meV_per_magnetic_atom": -0.5}, {"order": "parallel spins", "energy_meV_per_magnetic_atom": 0}, {"order": "spins opposed in none of the Cr–Cr pairs at 2.90 Å, all at 3.08 Å, all of the Cr–Mn pairs at 3.48 Å and all at 3.52 Å", "energy_meV_per_magnetic_atom": 10.5}, {"order": "spins opposed in all of the Cr–Cr pairs at 2.90 Å, none at 3.08 Å, half of the Cr–Mn pairs at 3.48 Å and half at 3.52 Å", "energy_meV_per_magnetic_atom": 67}]}, "ground_state": {"method": "r²SCAN+U", "program": "dft", "energy_above_hull_meV_per_atom": 19}, "notes_on_the_results": {"notes": ["By their coarse meshes of k-points, the list's energies can be several meV off.", "The magnetic order is undecided, since the lowest states are too close to rank with confidence. One of them has opposed spins and no net moment, and the values are for another. Spins are parallel out to 3.09 Å, and opposed in all of the Cr–Mn pairs at 3.48 Å and in all at 3.51 Å.", "This is the lowest state found from 15 collinear starts. The list's distances and energies, per Mn or Cr atom, are from rougher runs with fewer k-points, on the structure relaxed from parallel spins. With the two compared states relaxed and with the full k-points, this state lies 4.3 meV per Mn or Cr atom below parallel spins. The list leaves out further states, from +12.5 up.", "The electrons with a U may settle in several states, and this is the lowest that a search found in this cell.", "The ground state's Fermi level lies about 0.7 eV below a gap of about 0.4 eV, with 1 hole between them for every 12 atoms. It is a half-metal, with its gap in the minority spin.", "The crystal comes out as a metal with its U, which suits insulators: a U favours moments, and an order of charges or orbitals that would open a gap can be missed."]}}